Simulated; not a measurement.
{"formula": "LiFe(SO4)F", "space_group": "P-1", "property": "band gap", "method": {"name": "HSE06, without phonons or spin–orbit coupling", "program": "dft", "known_error": "In our tests on 44 magnetic insulators of 3d metals, HSE06 missed the measured gap, mostly an edge of absorption, by 0.7 eV on average, and was usually too wide."}, "notes": ["Whether the gap is direct is judged in the zone of the magnetic cell, which is twice as large as the crystal's primitive cell and folds its bands.", "Excitations within a partly filled d shell can absorb light far below this gap.", "The remaining notes are on the crystal's structure and ground state.", "r²SCAN+U can choose the wrong magnetic order, or give one to a crystal that really has none."], "structure": {"cell": {"a": 5.164, "b": 5.507, "c": 7.243, "alpha": 105.97, "beta": 106.98, "gamma": 99.2}, "sites": [["Li", "2i", 0.2816, 0.6418, 0.3021], ["Fe", "1a", 0, 0, 0], ["Fe", "1b", 0, 0, 0.5], ["S", "2i", 0.3202, 0.6411, 0.7486], ["O", "2i", 0.0815, 0.6437, 0.8236], ["O", "2i", 0.2898, 0.7794, 0.597], ["O", "2i", 0.3195, 0.3659, 0.6451], ["O", "2i", 0.4124, 0.2381, 0.0802], ["F", "2i", 0.1205, 0.9054, 0.2528]], "relaxed_in": "r²SCAN+U (U = 2.5 eV on Fe)", "starting_structure": "a calculated one from the Materials Project"}, "values": {"band_gap_eV": 4.18, "gap_type": "direct", "least_direct_gap_eV": 4.18, "sizes_of_the_largest_moments_within_atomic_spheres_μB": {"Fe": 3.46}}, "ground_state": {"method": "r²SCAN+U", "program": "dft", "energy_above_hull_meV_per_atom": 9, "band_gap_eV": 3.4, "magnetic_order": "antiferromagnetic"}, "run_times": {"this_property": ["HSE06 single point with band energies (32 atoms, 24 k-points, bands at 4 k-points, spin-polarised): 2.3 min on 16 vCPUs (AMD EPYC)."]}}